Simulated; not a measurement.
{"formula": "NdAl3Br12", "space_group": "P3_121", "property": "orbital make-up of the electronic states", "method": {"name": "r²SCAN+rVV10, with Löwdin's projections of the states", "program": "our DFT code", "known_error": "In our tests on 61 crystals, our DFT code and VASP agreed within 0.05 eV on a centre and 1 point on a share nine times in ten, but another choice of orbitals often changes a share by 10 to 60% of itself, and typically moves a centre by 0.1 eV, or by 0.3 for an early metal's d and 0.7 for a metal's p."}, "notes": ["Our DFT code projects the states on free atoms' orbitals, made orthogonal by Löwdin's method, and our own script averages over energy, so counts and shares are approximate.", "A shell's centre is the mean energy of the middle 80% of its filled states, over all its element's atoms, and its marks are the means around their 10% and 90% points. Its count includes its share of the bonds, so a formally empty shell has one too.", "Energies are from the valence-band top, and states are counted down to −17 eV. A shell may have gaps between its marks, so its centre is a mean and needn't be a level. Weight in a distant band can pull a mark far out, and the centre too.", "The shares of the highest filled and the lowest empty state are means over any states that are degenerate with them. Those within 0.3 eV can differ, since a flatter band nearby can outweigh that state.", "The rest of the states lies in shells that aren't named, such as most elements' outer s, or in no orbital, as between the atoms. Most metals' empty p shells aren't projected on, so their neighbours' counts and shares take in part of that weight.", "The d shell of Nd is wide enough to take in part of the neighbours' states, so its weight in the filled states can be too high.", "These states are calculated without spin–orbit coupling, which would split Br 4p.", "The remaining notes are on the crystal's structure and ground state.", "Nd is calculated as trivalent, with its 4f electrons held in the core, so their moment and levels are left out. Its PAW file is pslibrary's, regenerated with an added f projector that was set by agreement with VASP.", "The gap in r²SCAN+rVV10 is usually too narrow, but the 4f levels that are left out, above all Pr's and Tb's, can really lie inside a wide gap, and make the real one narrower still."], "structure": {"cell": {"a": 10.277, "c": 18.317}, "sites": [["Nd", "3a", 0.274, 0, "1/3"], ["Al", "3b", 0.8944, 0, "5/6"], ["Al", "6c", 0.3108, 0.6795, 0.6085], ["Br", "6c", 0.0302, 0.7834, 0.0632], ["Br", "6c", 0.075, 0.8739, 0.4702], ["Br", "6c", 0.0783, 0.5039, 0.5527], ["Br", "6c", 0.1171, 0.417, 0.9796], ["Br", "6c", 0.2123, 0.4971, 0.2024], ["Br", "6c", 0.2366, 0.7009, 0.3778]], "relaxed_in": "r²SCAN+rVV10", "starting_structure": "a calculated one from the Materials Project"}, "values": {"filled_shells": {"Nd 5d": {"electrons_per_atom": 1.7, "centre_eV": null, "lower_mark_eV": null, "upper_mark_eV": -1.3}, "Al 3p": {"electrons_per_atom": 1.5, "centre_eV": null, "lower_mark_eV": null, "upper_mark_eV": -1.6}, "Br 4p": {"electrons_per_atom": 5.3, "centre_eV": -1.73, "lower_mark_eV": -3.7, "upper_mark_eV": -0.2}}, "shares_within_0.3_eV_of_the_valence_band_top_percent": {"Br 4p": 98, "Al 3p": 1, "the rest": 1}, "shares_within_0.3_eV_of_the_conduction_band_bottom_percent": {"Nd 5d": 86, "Br 4p": 10, "Al 3p": 1, "the rest": 3}, "shares_of_the_highest_filled_state_percent": {"Br 4p": 99, "the rest": 1}, "shares_of_the_lowest_empty_state_percent": {"Nd 5d": 86, "Br 4p": 9, "Al 3p": 1, "the rest": 3}}, "ground_state": {"method": "r²SCAN+rVV10", "program": "our DFT code", "energy_above_hull_meV_per_atom": 11, "magnetic_order_without_4f_moments": "none"}, "notes_on_the_results": {"notes": ["Part of Nd 5d lies far down, among the s bands, which pull its lower mark down to −12.0 eV, and can pull its centre too, which comes out at −3.18 eV, so neither is given as a value.", "Part of Al 3p lies far down, among the s bands, which pull its lower mark down to −14.4 eV, and can pull its centre too, which comes out at −6.52 eV, so neither is given as a value."]}, "run_times": {"this_property": ["Our DFT code, r²SCAN+rVV10 single point with density of states (48 atoms, 3×3×3 k-mesh, 147-point k-mesh for the density of states): 4.6 min on 16 vCPUs (AMD EPYC)."]}}